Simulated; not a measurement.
{"formula": "Rb3NaZn2F8", "space_group": "P-3m1", "property": "electric field gradients and quadrupole couplings", "method": {"name": "r²SCAN", "program": "dft", "known_error": "In our tests on 74 crystals, 83 quadrupole couplings of various elements lay typically 10% from the measured ones, and within 25% four times in five, though small ones can be far off."}, "notes": ["The gradients are for atoms at rest. Vzz is the tensor's principal value of largest size. A coupling is the size of eQVzz/h, for the isotope's tabulated quadrupole moment Q (Stone, IAEA, INDC(NDS)-0833, 2021). A site's number counts its element's sites in the structure's order.", "The remaining notes are on the crystal's structure and ground state.", "The gap of a halide in r²SCAN is typically 25 to 35% too narrow, by our tests."], "structure": {"cell": {"a": 5.986, "c": 7.81}, "sites": [["Rb", "1a", 0, 0, 0], ["Rb", "2d", "1/3", "2/3", 0.3649], ["Na", "1b", 0, 0, 0.5], ["Zn", "2d", "1/3", "2/3", 0.7925], ["F", "2d", "1/3", "2/3", 0.029], ["F", "6i", 0.1689, 0.8311, 0.6824]], "relaxed_in": "r²SCAN", "starting_structure": "a calculated one from the Alexandria database"}, "values": {"sites": {"Rb1": {"Vzz_1e21_V_per_m2": -5.29, "asymmetry": 0.0, "isotope": "87Rb", "quadrupole_coupling_size_MHz": 17.1, "highest_NQR_line_MHz": 8.53}, "Rb2": {"Vzz_1e21_V_per_m2": -2.37, "asymmetry": 0.0, "isotope": "87Rb", "quadrupole_coupling_size_MHz": 7.65, "highest_NQR_line_MHz": 3.82}, "Na": {"Vzz_1e21_V_per_m2": -0.75, "asymmetry": 0.0, "Vzz_axis": "along c", "isotope": "23Na", "quadrupole_coupling_size_MHz": 1.87, "highest_NQR_line_MHz": 0.937}, "Zn": {"Vzz_1e21_V_per_m2": -4.21, "asymmetry": 0.0, "isotope": "67Zn", "quadrupole_coupling_size_MHz": 12.4, "highest_NQR_line_MHz": 3.73}, "F1": {"Vzz_1e21_V_per_m2": 7.99, "asymmetry": 0.0}, "F2": {"Vzz_1e21_V_per_m2": 6.79, "asymmetry": 0.01}}}, "ground_state": {"method": "r²SCAN", "program": "dft", "energy_above_hull_meV_per_atom": 61, "magnetic_order": "none"}, "run_times": {"this_property": ["r²SCAN single point with electric field gradients (14 atoms, 240 k-points): 20 s on 4 vCPUs (Intel Xeon)."]}}